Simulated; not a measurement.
{"material": "amorphous Zr₇₄Hf₂₀Si₆ oxide", "nominal_atomic_percent": {"Hf": 6.67, "O": 66.67, "Si": 2.0, "Zr": 24.67}, "how_its_cells_were_made": "The learned potential PET-MAD-S 1.6 cooled 6 melts of about 102 atoms (starting temperature 3700 to 4100 K) at 81 to 260 K/ps, with its pressure corrected to DFT's, to 45% of their starting temperature, and then to 300 K in a few ps. VASP, in r²SCAN+rVV10 without spin, then relaxed each glass's atoms and volume at 0 K. Springs kept the hot anions from pairing. So fast a quench leaves more disorder than a real glass has, and the composition may really crystallise or unmix.", "cell": "Number 6 of 6. One cell's values scatter about the glass's.", "atoms_in_the_cell": {"Hf": 7, "O": 68, "Si": 2, "Zr": 25}, "structure": {"method": "A learned potential's quench, last relaxed in r²SCAN+rVV10 by our DFT code.", "cubic_cell_side_angstrom": 10.69, "positions_angstrom": {"Hf": [[8.01, 10.53, 0.76], [3.81, 7.56, 1.28], [1.05, 6.18, 0.51], [1.88, 7.58, 5.76], [5.65, 9.74, 3.52], [2.26, 5.14, 3.72], [4.98, 6.69, 6.3]], "O": [[5.89, 8.08, 4.71], [1.57, 9.72, 5.72], [8.12, 8.96, 6.35], [9.13, 2.69, 9.06], [9.56, 10.63, 2.38], [4.12, 2.63, 6.11], [1.81, 3.82, 5.31], [6.58, 4.07, 9.64], [8.41, 4.24, 0.73], [7.37, 10.5, 4.44], [6.34, 2.11, 4.77], [1.74, 7.85, 1.42], [3.28, 10.07, 8.46], [7.41, 1.35, 2.01], [4.78, 10.66, 5.28], [7.81, 6.63, 9.76], [10.46, 5.4, 9.89], [1.39, 10.4, 0.43], [1.05, 7.75, 9.58], [1.32, 10.2, 3.04], [9.81, 2.61, 2.33], [7.02, 6.73, 6.75], [3.67, 8.24, 6.62], [6.0, 9.43, 7.84], [6.74, 1.13, 10.33], [3.95, 9.08, 2.62], [7.5, 6.47, 2.73], [8.62, 5.39, 4.78], [8.9, 3.04, 4.65], [1.44, 7.26, 3.84], [3.82, 6.31, 2.82], [1.08, 2.56, 10.55], [9.68, 0.59, 10.57], [0.51, 6.07, 5.97], [4.76, 0.76, 2.69], [0.3, 0.19, 8.22], [2.36, 2.02, 7.73], [2.01, 4.73, 1.52], [3.94, 3.85, 3.38], [9.31, 5.31, 7.55], [4.98, 3.97, 0.96], [5.86, 5.44, 4.75], [9.18, 9.02, 8.62], [7.02, 3.84, 2.83], [2.38, 6.42, 7.75], [6.93, 9.15, 10.23], [0.32, 8.17, 7.09], [6.96, 9.15, 2.06], [3.38, 3.93, 9.4], [9.41, 8.7, 0.73], [10.11, 2.46, 6.81], [3.98, 1.24, 0.05], [4.81, 4.96, 7.44], [7.52, 3.33, 7.15], [10.13, 6.41, 1.79], [3.2, 6.46, 10.35], [4.07, 9.18, 10.67], [1.0, 4.18, 7.81], [3.25, 5.94, 5.38], [5.65, 6.6, 0.89], [8.28, 0.75, 7.22], [2.26, 1.78, 2.01], [9.51, 8.21, 4.16], [10.35, 0.46, 4.93], [2.42, 1.18, 4.82], [0.23, 4.65, 3.65], [5.23, 1.01, 7.74], [5.1, 7.15, 8.62]], "Si": [[1.24, 0.12, 4.55], [8.67, 2.29, 7.54]], "Zr": [[7.62, 7.5, 0.95], [0.35, 6.27, 8.07], [9.14, 4.66, 2.73], [7.4, 8.09, 8.3], [5.56, 5.32, 2.67], [7.83, 7.31, 4.86], [8.52, 4.72, 9.32], [0.05, 8.4, 2.65], [10.5, 4.24, 5.68], [6.81, 2.96, 0.79], [0.61, 2.29, 8.62], [3.4, 0.57, 6.81], [5.25, 10.64, 9.51], [2.98, 4.02, 7.06], [8.6, 1.27, 3.67], [3.02, 3.1, 0.57], [4.27, 2.08, 4.19], [10.0, 9.83, 6.71], [4.91, 5.24, 9.54], [6.56, 0.0, 6.37], [3.23, 8.03, 8.76], [3.18, 10.65, 1.47], [7.08, 3.88, 5.27], [0.27, 1.28, 1.41], [0.02, 9.56, 9.84]]}}, "density": {"method": "The volume that VASP's r²SCAN+rVV10 gave after the learned potential's quench.", "known_error": "It was 4% from the measured density (root mean square) in 45 oxide glasses and dense films.", "g_per_cm3": 6.35}, "thermal_conductivity": {"method": "Calculated by the harmonic theory of Allen and Feldman, in r²SCAN+rVV10 without spin, by our plane-wave PAW DFT code. That relaxed the cell's atoms again at its volume, to 0.003 eV/Å, and found its force constants by perturbation theory, at 500 eV and Γ. They were interpolated to 4×4×4 wavevectors, with the long-ranged forces of the Born charges. A mode's diffusivity sums its couplings to the others by the heat flux, and we gave that sum's delta function a Gaussian's standard deviation of 1.1 meV, which is four spacings of the lower half of the modes. The modes have Bose–Einstein statistics, and the structure is frozen at every temperature. Anharmonicity, the long free paths of sound waves, any electrons' heat and a film's interfaces are left out.", "known_error": "It usually reads low, and it failed its check on films. For about 55 bulk oxide glasses at room temperature, it gave a median 0.8 of the measured value, and 0.65 to 1.1 for eight in ten. About a quarter of those were measured as diffusivities, which we multiplied by our own heat capacities. For 19 oxide and nitride films the median was 0.8 too, but that range was 0.5 to 1.6, and it predicted the changes between one laboratory's films no better than assuming none. In–Zn and In–Ga–Zn oxides read 0.45 to 0.75, and no oxide of Hf or Zr could be checked. Other temperatures are nearly unchecked, and the cold values can be much lower still, as Si₃N₄'s was at 100 K.", "at_300_k_w_per_m_k": 0.978, "along_x_y_and_z_at_300_k_w_per_m_k": [1.0, 0.938, 0.991], "by_temperature_w_per_m_k": {"100 K": 0.463, "150 K": 0.663, "200 K": 0.808, "250 K": 0.908, "300 K": 0.978, "400 K": 1.06, "500 K": 1.11, "600 K": 1.14}}, "dielectric_response": {"method": "Perturbation theory in r²SCAN+rVV10 by our DFT code, on a shifted 2×2×2 mesh, with the ions' part from the harmonic modes at Γ. One soft mode can dominate that part in a cell.", "known_error": "These weren't themselves checked against measurements. In 356 oxide cells both constants were a median 2% above those of a method in VASP, whose static constant erred by about 25% against measured oxides. That one was 1.6 to 1.8 times too high for five of nine films with much La or Zr, and only 0.4 to 0.6 of the four highest measured constants, those of Nb₂O₅, SrTa₂O₆, LaLuO₃ and a bismuth borate.", "electronic_dielectric_constant": 4.67, "static_dielectric_constant": 24.5, "mean_born_charges_e": {"Hf": 5.03, "O": -2.54, "Si": 3.42, "Zr": 5.22}}, "notes_on_the_results": {"remarks": ["2 of the 6 melts showed Bragg peaks at first, and ended amorphous only when cooled again, faster."]}, "run_times": ["r²SCAN+rVV10 relaxation, perturbation theory with a field and Allen–Feldman sums in our DFT code (102 atoms): 636 s on 16 vCPUs (AMD EPYC)."]}